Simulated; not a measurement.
{"step": "CO* → C* + O*", "face": "Ni₂Al₃(10-11)", "about": "Part of a network of reactions for the thermal atomic layer deposition of Ni2Al3 on itself. The slab was cut from the crystal at rev-vdW-DF2's lattice (a = 4.023, c = 4.895 Å), and is 8.5 Å thick, with its lowest 56% of atoms held and Al outermost. In rev-vdW-DF2 it had the lowest surface energy of 27 endings of 9 low-index faces that aren't polar, each in its smallest cell, at chemical potentials midway between those of the film's equilibria with its two neighbouring solids. In rev-vdW-DF2's tests of this slab with Cl, CO and an adatom, a finer k-mesh than the energies' moved an energy of adsorption by up to 0.01 eV (0.9%), a wider cell (where the site was the same) by 0.01 eV (0.9%), and more held layers by 0.04 eV (2.9%), where the percentages are of those energies' mean size.", "method": "Plane-wave PAW DFT in our DFT code. rev-vdW-DF2 made the structures and vibrations, from starts that learned potentials proposed, and r²SCAN+rVV10, optB88-vdW and RPBE are single points on those structures. optB88-vdW is close kin to rev-vdW-DF2, so their agreement shows little, and RPBE has no dispersion, so it binds large fragments too weakly. A star marks what is adsorbed. Each fragment is alone in its cell on a clean face, where a film that grows is crowded and rough. Energies are electronic, with no zero-point energy unless they say so. The slab is Al60Ni30, with its lowest 50 atoms held, in a cell of 1.21 nm² by 22.5 Å, with a dipole correction. Its k-mesh is 2×2 shifted for structures and 3×3 for energies, which are extrapolated from a Gaussian smearing of 0.2 eV. Each energy had a search for lower electronic states. rev-vdW-DF2's also tested for a magnet, and the other methods have spin only where it found one. Wavenumbers are with the slab held still, so by the reduced mass the stretch of a bond to one of its atoms is too low, by up to about half where that atom is much the lighter. Reactants and products are each at their lowest found, and apart, from runs that aren't among those timed here. Free molecules and solids were relaxed in rev-vdW-DF2 too, in cells and meshes of their own, and each method has one cutoff for them and the slab. Atoms count as bonded within 1.22 times the sum of their covalent radii plus 0.1 Å, and hollows of different stacking aren't told apart.", "search": "The learned potential PET-MAD began 18 scans and 40 guesses with the bonds half made, and refined the lowest, which it also tried at 24 other places. Another learned potential climbed from 32 copies of the lowest tops. DFT tried 3 of the lowest paths, and a lower one may exist. Moves between sites and conformers are taken to be faster than the step. One calculator jumped between all these structures, which is the likely cause of any warning on its trajectory's energy.", "known_errors": ["Against 15 barriers of small molecules on Ru, Rh, Ir and NiAl, derived from measurements (three are those of functionals that match molecular beams, one of them RPBE), the mean absolute error was 0.41 eV (46% of the mean size) in rev-vdW-DF2, 0.50 (55%) in r²SCAN+rVV10, 0.35 (39%) in optB88-vdW and 0.16 (18%) in RPBE. On average rev-vdW-DF2 put the 7 from the gas 0.56 eV (77%) too low, the 5 splittings on the surface 0.29 eV (31%) too low and the 3 recombinations 0.28 eV (22%) too high. In rev-vdW-DF2, 29 differences between them of over 0.2 eV (0.87 on average) were 58% off, and 86% had the right sign. So rev-vdW-DF2 missed our pass mark (0.2 eV and 25%, with differences under 50% off and 85% right in sign). RPBE met it. Trends between faces are barely tested. No measured case had a halogen, a precursor or a large ligand, or was on Mo or a silicide.", "A random 162 steps were searched again on PET-MAD alone, about three times as hard and from another seed. In rev-vdW-DF2 its top was over 0.1 eV lower (about 14% of a typical barrier) in 24, and that much higher in 11. Only 10 of the lower ones were converged saddles that lead to the products, and those were at most 0.5 eV lower.", "As a test of the program alone, VASP made r²SCAN+rVV10 single points on the same structures for 1099 steps of smaller fragments without spin. Its barriers differed from our DFT code's by a mean 0.004 eV (0.6% of their mean size), and by at most 0.03."], "outcome": "The top is a saddle that was converged on DFT's forces, with a negative curvature along its mode. DFT relaxations from its two sides gave the structures before and after it. Those could stop at 0.05 eV/Å, so either may be a shelf and no true minimum.", "top_above_the_reactants_eV": {"rev-vdW-DF2": 0.53, "r²SCAN+rVV10": 0.62, "optB88-vdW": 0.45, "RPBE": 0.56, "range": "0.17 eV, 31% of their mean size (0.17 eV without RPBE)"}, "top_above_the_free_molecule_eV": {"rev-vdW-DF2": -0.87, "r²SCAN+rVV10": -1.01, "optB88-vdW": -0.98, "RPBE": -0.19, "range": "0.82 eV, 108% of their mean size (0.14 eV without RPBE)", "signs": "agree"}, "reaction_energy_eV": {"rev-vdW-DF2": -2.45, "r²SCAN+rVV10": -2.65, "optB88-vdW": -2.54, "RPBE": -2.36, "range": "0.29 eV, 12% of their mean size (0.20 eV without RPBE)", "signs": "agree"}, "rates": {"about": "By transition-state theory, at kT/h over the highest in free energy of the top and the two sides, with no tunnelling, diffusion or count of equivalent paths. Where two fragments meet, a constant is per site, and is to be multiplied by both coverages. The adsorbate's atoms vibrate harmonically on a rigid slab, with imaginary modes and those under 50 cm⁻¹ raised to that, which understates the entropy of what is loosely bound.", "°C": [200, 300, 400], "forward": {"rev-vdW-DF2_zero_point_change_to_the_top_eV": -0.03, "rev-vdW-DF2_prefactor_over_the_top_at_300_°C_per_s": "6.1e+12", "log10_rate_constant_per_s": {"rev-vdW-DF2": [7.4, 8.4, 9.1], "r²SCAN+rVV10": [6.4, 7.5, 8.3], "optB88-vdW": [8.2, 9.0, 9.6], "RPBE": [7.0, 8.1, 8.8], "range": [1.8, 1.5, 1.3], "range_without_RPBE": [1.8, 1.5, 1.3]}}, "backward": {"rev-vdW-DF2_zero_point_change_to_the_top_eV": -0.03, "rev-vdW-DF2_prefactor_over_the_top_at_300_°C_per_s": "9.6e+12", "log10_rate_constant_per_s": {"rev-vdW-DF2": [-18.4, -12.9, -9.0], "r²SCAN+rVV10": [-21.6, -15.5, -11.2], "optB88-vdW": [-18.6, -13.1, -9.2], "RPBE": [-17.8, -12.4, -8.6], "range": [3.8, 3.1, 2.6], "range_without_RPBE": [3.2, 2.6, 2.2]}}, "from_the_gas": {"about": "Of an ideal gas that is trapped at every collision, and then either leaves or takes this step, on 15 sites a nm².", "collisions_per_site_and_s_at_10_Pa": [15000.0, 14000.0, 13000.0], "log10_chance_per_collision": {"rev-vdW-DF2": [0.0, 0.0, 0.0], "r²SCAN+rVV10": [0.0, 0.0, 0.0], "optB88-vdW": [0.0, 0.0, 0.0], "RPBE": [-2.2, -2.4, -2.6], "range": [2.2, 2.4, 2.6], "range_without_RPBE": [0.0, 0.0, 0.0]}}}, "in_rev-vdW-DF2": {"apart": {"CO*": "C to 4 Al; O to 2 Al", "C*": "C to 4 Al", "O*": "O to 3 Al"}, "along_the_path": {"before": {"eV_against_the_top_on_the_structures_mesh": -0.56, "parting_C1–O2_Å": 1.48, "bonded": "C to 4 Al; O to 2 Al"}, "top": {"eV_against_the_top_on_the_structures_mesh": 0.0, "parting_C1–O2_Å": 2.07, "bonded": "C to 4 Al; O to 2 Al"}, "after": {"eV_against_the_top_on_the_structures_mesh": -2.93, "parting_C1–O2_Å": 3.6, "bonded": "C to 4 Al; O to 3 Al"}}, "at_the_top": {"bonds_to_the_slab_Å": {"C1–Al(s)": [1.91, 1.94, 2.07, 2.11], "O2–Al(s)": [1.82, 1.84]}, "bader_charge_e": -3.57, "bader_charges_e": {"C1": -2.2, "O2": -1.37}, "work_function_eV": {"clean": 3.87, "with_it": 4.21}, "largest_move_of_a_slab_atom_Å": 0.31, "wavenumbers_cm-1": "259i 261 399 462 550 694", "structure_Å": "C1 0.00 0.00 0.57; O2 -1.83 -0.46 1.42; Al(s) -1.87 0.86 0.13; Al(s) 1.47 -1.13 0.02; Al(s) 0.71 1.70 0.07; Al(s) -1.24 -1.60 0.11"}}, "notes": ["No barrier was sought between the gas and its adsorbed state."], "run_times": ["a search for a fragment's poses with the learned potential PET-MAD (92 atoms): 197 s on 16 vCPUs (Intel Xeon).", "a search for a step's saddles with the learned potential PET-MAD (92 atoms): 1,161 s on 16 vCPUs (AMD EPYC).", "rev-vdW-DF2 search for a saddle and its ends in our DFT code, with the learned potential PET-MAD choosing the steps (92 atoms): 901 s on 16 vCPUs (AMD EPYC).", "rev-vdW-DF2 relaxation of a slab in our DFT code (90 atoms): 31 s on 16 vCPUs (AMD EPYC).", "rev-vdW-DF2 single point on a slab in our DFT code, with a search for lower electronic states, 3 runs (90 to 92 atoms): 27 to 471 s each on 16 vCPUs (AMD EPYC, Intel Xeon).", "r²SCAN+rVV10 single point on a slab in our DFT code, with a search for lower electronic states, 2 runs (90 to 92 atoms): 115 to 165 s each on 16 vCPUs (AMD EPYC).", "optB88-vdW single point on a slab in our DFT code, with a search for lower electronic states, 2 runs (90 to 92 atoms): 38 to 60 s each on 16 vCPUs (AMD EPYC).", "RPBE single point on a slab in our DFT code, with a search for lower electronic states, 2 runs (90 to 92 atoms): 30 to 39 s each on 16 vCPUs (AMD EPYC).", "searches for saddles and their ends with a learned potential, and not DFT (92 atoms): 6 s on one shared H100.", "rev-vdW-DF2 force constants of an adsorbate by finite differences in our DFT code (92 atoms): 476 s on 16 vCPUs (Intel Xeon)."]}